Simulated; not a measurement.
{"fragment": "(CH3)3CNH2", "formula": "C4H11N", "face": "Cu(111)", "about": "Part of a network of reactions for the thermal atomic layer deposition of Cu on itself. The slab was cut from the crystal at rev-vdW-DF2's lattice (a = 3.608 Å), and is 6.2 Å thick, with its lowest 50% of atoms held. In rev-vdW-DF2's tests of this slab with Cl, CO and an adatom, a finer k-mesh than the energies' moved an energy of adsorption by up to 0.02 eV (1.4%), a wider cell (where the site was the same) by 0.03 eV (2.2%), and more held layers by 0.04 eV (3.0%), where the percentages are of those energies' mean size.", "method": "Plane-wave PAW DFT. rev-vdW-DF2 made the structures and vibrations, from starts that learned potentials proposed, and r²SCAN+rVV10, optB88-vdW and RPBE are single points on those structures. optB88-vdW is close kin to rev-vdW-DF2, so their agreement shows little, and RPBE has no dispersion, so it binds large fragments too weakly. A star marks what is adsorbed. Each fragment is alone in its cell on a clean face, where a film that grows is crowded and rough. Energies are electronic, with no zero-point energy unless they say so. The slab is Cu64, with its lowest 32 atoms held, in a cell of 0.90 nm² by 25 Å, with a dipole correction. Its k-mesh is 2×2 shifted for structures and 4×4 shifted for energies, which are extrapolated from a Gaussian smearing of 0.2 eV. Each energy had a search for lower electronic states. rev-vdW-DF2's also tested for a magnet, and the other methods have spin only where it found one. Free molecules and solids were relaxed in rev-vdW-DF2 too, in cells and meshes of their own, and each method has one cutoff for them and the slab. Atoms count as bonded within 1.22 times the sum of their covalent radii plus 0.1 Å, and hollows of different stacking aren't told apart. Wavenumbers are with the slab held still, so by the reduced mass the stretch of a bond to one of its atoms is too low, by up to about half where that atom is much the lighter.", "search": "The learned potential PET-MAD relaxed 112 starts, which were made by docking it at random sites. It then tried 96 changes to the lowest. Another learned potential relaxed 144 more starts. DFT relaxed 3 of the proposed structures.", "known_errors": ["Against 9 binding energies of H, O and small molecules on Ru, Rh and Ir, derived from measurements, the mean absolute error was 0.33 eV (29% of the mean size) in rev-vdW-DF2, 0.49 (43%) in r²SCAN+rVV10, 0.33 (29%) in optB88-vdW and 0.29 (25%) in RPBE. In rev-vdW-DF2, all of them were too strong. RPBE's error is mostly that of NH₃ and two alkanes, which it binds too weakly or not at all. In rev-vdW-DF2, 7 differences between them of over 0.2 eV (0.61 on average) were 25% off, and 100% had the right sign. So rev-vdW-DF2 missed our pass mark (0.2 eV and 25%, with differences under 50% off and 85% right in sign). Trends between faces are barely tested. No measured case had a halogen, a precursor or a large ligand, or was on Mo or a compound.", "A random 75 early fragments were searched again, about three times as hard and from another seed. In rev-vdW-DF2 that found a state over 0.1 eV lower (3% of a mean formation energy) in 6 of them, by at most 0.8 eV. The larger ones among them had had about 50 to 65 starts on PET-MAD, where later ones have 112."], "adsorption_energy_eV": {"reaction": "(CH3)3CNH2(g) → (CH3)3CNH2*", "rev-vdW-DF2": -0.9, "r²SCAN+rVV10": -1.12, "optB88-vdW": -0.99, "RPBE": 0.03, "range": "1.15 eV, 151% of their mean size (0.22 eV without RPBE)", "signs": "too near zero to tell"}, "formation_energy_eV": {"reaction": "4 CH4(g) + NH3(g) → (CH3)3CNH2* + 4 H2(g)", "rev-vdW-DF2": 1.7, "r²SCAN+rVV10": 1.81, "optB88-vdW": 1.61, "RPBE": 3.35, "range": "1.74 eV, 82% of their mean size (0.20 eV without RPBE)", "signs": "agree"}, "desorption": {"about": "Whole, by detailed balance with an ideal gas, assuming that every collision sticks with no barrier, on 15 sites a nm². It may react sooner. The adsorbate's atoms vibrate harmonically on a rigid slab, with imaginary modes and those under 50 cm⁻¹ raised to that, which understates the entropy of what is loosely bound.", "°C": [200, 300, 400], "rev-vdW-DF2_zero_point_change_on_adsorbing_eV": 0.04, "free_energy_of_adsorption_at_10_Pa_eV": {"rev-vdW-DF2": [0.39, 0.65, 0.9], "r²SCAN+rVV10": [0.17, 0.43, 0.68], "optB88-vdW": [0.3, 0.56, 0.81]}, "log10_rate_constant_per_s": {"rev-vdW-DF2": [8.1, 9.6, 10.6], "r²SCAN+rVV10": [5.8, 7.7, 9.0], "optB88-vdW": [7.2, 8.8, 10.0], "range": [2.3, 1.9, 1.6]}, "unbound_at_this_structure_or_too_weakly_bound_for_a_rate_in": ["RPBE"]}, "in_rev-vdW-DF2": {"bonded": "N to 1 Cu", "bonds_to_the_slab_Å": {"N14–Cu(s)": [2.13]}, "own_bonds_Å": {"C1–C5": 1.53, "C5–C6": 1.54, "C5–C10": 1.53, "C5–N14": 1.5}, "bader_charge_e": 0.08, "bader_charges_e": {"C1": 0.01, "C5": 0.32, "C6": 0.02, "C10": 0.01, "N14": -0.97}, "work_function_eV": {"clean": 5.02, "with_it": 3.77}, "d_band_centre_of_the_bonded_atoms_when_clean_eV": -2.44, "largest_move_of_a_slab_atom_Å": 0.2, "wavenumbers_cm-1": "44 53 54 96 113 166 224 270 286 325 353 396 427 492 551 730 868 905 917 929 985 993 1064 1104 1176 1231 1303 1348 1350 1377 1411 1418 1419 1438 1450 1455 1566 2890 2895 2935 2970 2972 3001 3006 3009 3015 3290 3358", "structure_Å": "C1 0.00 0.00 3.31; H2 0.02 1.10 3.32; H3 0.47 -0.34 2.37; H4 0.62 -0.36 4.15; C5 -1.42 -0.54 3.43; C6 -2.05 -0.08 4.76; H7 -1.48 -0.48 5.61; H8 -2.06 1.02 4.83; H9 -3.09 -0.45 4.85; C10 -1.44 -2.06 3.33; H11 -2.47 -2.45 3.35; H12 -0.98 -2.40 2.39; H13 -0.88 -2.50 4.17; N14 -2.24 0.02 2.30; H15 -2.28 1.05 2.40; H16 -3.22 -0.29 2.41; Cu(s) -1.97 -0.18 0.20"}, "run_times": ["a search for a fragment's poses with the learned potential PET-MAD (80 atoms): 495 s on 16 vCPUs (AMD EPYC).", "relaxations with a learned potential, and not DFT (80 atoms): 16 s on one shared H100.", "rev-vdW-DF2 relaxation of a slab, 4 runs (64 to 80 atoms): 33 to 334 s each on 16 vCPUs (AMD EPYC).", "rev-vdW-DF2 single point on a slab, with a search for lower electronic states, 3 runs (64 to 80 atoms): 22 to 854 s each on 16 vCPUs (AMD EPYC, Intel Xeon).", "r²SCAN+rVV10 single point on a slab, with a search for lower electronic states, 2 runs (64 to 80 atoms): 210 to 644 s each on 16 vCPUs (AMD EPYC, Intel Xeon).", "optB88-vdW single point on a slab, with a search for lower electronic states, 2 runs (64 to 80 atoms): 73 to 123 s each on 16 vCPUs (AMD EPYC, Intel Xeon).", "RPBE single point on a slab, with a search for lower electronic states, 2 runs (64 to 80 atoms): 50 to 98 s each on 16 vCPUs (AMD EPYC).", "rev-vdW-DF2 force constants of an adsorbate by finite differences in the DFT code, 3 runs (80 atoms): 745 to 924 s each on 16 vCPUs (AMD EPYC, Intel Xeon)."]}